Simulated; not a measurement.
{"formula": "Cs2Po", "space_group": "Fm-3m", "property": "orbital make-up of the electronic states", "method": {"name": "r²SCAN+rVV10, with Löwdin's projections of the states", "program": "our DFT code", "known_error": "In our tests on 61 crystals, our DFT code and VASP agreed within 0.05 eV on a centre and 1 point on a share nine times in ten, but another choice of orbitals often changes a share by 10 to 60% of itself, and typically moves a centre by 0.1 eV, or by 0.3 for an early metal's d and 0.7 for a metal's p."}, "notes": ["Our DFT code projects the states on free atoms' orbitals, made orthogonal by Löwdin's method, and our own script averages over energy, so counts and shares are approximate.", "A shell's centre is the mean energy of the middle 80% of its filled states, over all its element's atoms, and its marks are the means around their 10% and 90% points. Its count includes its share of the bonds, so a formally empty shell has one too.", "Energies are from the valence-band top, and states are counted down to −17 eV. A shell may have gaps between its marks, so its centre is a mean and needn't be a level. Weight in a distant band can pull a mark far out, and the centre too.", "The shares of the highest filled and the lowest empty state are means over any states that are degenerate with them. Those within 0.3 eV can differ, since a flatter band nearby can outweigh that state.", "The empty d shell of Cs isn't projected on, so the other atoms' shares take in part of that weight.", "These states are calculated without spin–orbit coupling, which would split Cs 5p and Po 6p.", "The remaining notes are on the crystal's structure and ground state.", "Nearly all the compounds of Po from which the hull is built are copies of like elements' compounds, so a missing competing phase is likelier than usual.", "Without spin–orbit coupling, the gap in r²SCAN+rVV10 of a compound of Pb, Bi or Po can be far wider than the real one, as it is in PbTe and Bi₂Te₃.", "With spin–orbit coupling a gap in r²SCAN+rVV10 is usually too narrow, so it needn't be nearer the real one than the gap without."], "caution": "Some of these results are doubtful; see the notes after them.", "structure": {"cell": {"a": 9.04}, "sites": [["Cs", "8c", 0.25, 0.25, 0.25], ["Po", "4a", 0, 0, 0]], "relaxed_in": "r²SCAN+rVV10", "starting_structure": "a guess, made by putting other elements into another crystal's structure, with its cell estimated from like compounds, by learned potentials and a fit to DFT's volumes"}, "values": {"filled_shells": {"Cs 5p": {"electrons_per_atom": 6.0, "centre_eV": -8.7, "lower_mark_eV": -8.9, "upper_mark_eV": -8.5}, "Po 6p": {"electrons_per_atom": 5.3, "centre_eV": -0.28, "lower_mark_eV": -0.6, "upper_mark_eV": -0.1}}, "shares_within_0.3_eV_of_the_valence_band_top_percent": {"Po 6p": 92, "the rest": 8}, "shares_within_0.3_eV_of_the_conduction_band_bottom_percent": {"Po 6p": 4, "the rest": 96}, "shares_of_the_highest_filled_state_percent": {"Po 6p": 95, "the rest": 5}, "shares_of_the_lowest_empty_state_percent": {"the rest": 100}}, "ground_state": {"method": "r²SCAN+rVV10", "program": "our DFT code", "energy_above_hull_meV_per_atom": 25, "magnetic_order": "none"}, "notes_on_the_results": {"notes": ["The highest energy at which Cs 5p holds most of the states is −8.47 eV, and the next band begins 7.70 eV above that.", "The rest of the states lies in shells that aren't named, such as most elements' outer s, or in no orbital, as between the atoms. At the conduction-band bottom it is so large that the named shells are a poor description. Most metals' empty p shells aren't projected on, so their neighbours' counts and shares take in part of that weight.", "The remaining notes are on the crystal's structure and ground state.", "The crystal lies 25 meV per atom above another structure of this formula, one built by analogy with a form of Rb₂Te, in space group P6_3/mmc."]}, "run_times": {"this_property": ["Our DFT code, r²SCAN+rVV10 single point with density of states (3 atoms, 5×5×5 k-mesh, 11×11×11 k-mesh for the density of states): 19 s on 4 vCPUs (Intel Xeon)."]}}